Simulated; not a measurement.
{"formula": "C10H11BrO2", "space_group": "P2_1", "property": "band gap", "method": {"name": "HSE06, without phonons or spin–orbit coupling, but for the values that name the coupling", "program": "dft", "known_error": "In our tests on crystals of molecules or rare-gas atoms, HSE06's gap was 2 to 4.6 eV narrower than our G₀W₀'s and 3.8 narrower than one measured band gap, though 0.3 above one edge of absorption."}, "notes": ["Coordinates of k are in the reciprocal axes of the conventional cell."], "values": {"band_gap_eV": 4.13, "gap_type": "indirect", "valence_top_at": "zone-boundary point k = (0.5, 0, 0)", "conduction_bottom_at": "Γ", "least_direct_gap_eV": 4.25, "least_direct_gap_at": "zone-boundary point k = (0.5, 0, 0)", "band_gap_with_spin_orbit_eV": 4.13}, "structure": {"cell": {"a": 6.251, "b": 8.828, "c": 8.195, "beta": 93.06}, "sites": [["C", "2a", -0.0014, 0, 0.2687], ["C", "2a", 0.0224, 0.7838, 0.8061], ["C", "2a", 0.0559, 0.1006, 0.5519], ["C", "2a", 0.0827, 0.6211, 0.8508], ["C", "2a", 0.2113, 0.3228, 0.2083], ["C", "2a", 0.2356, 0.9675, 0.2727], ["C", "2a", 0.2894, 0.1084, 0.5306], ["C", "2a", 0.3695, 0.0898, 0.3598], ["C", "2a", 0.3736, 0.2427, 0.2768], ["C", "2a", 0.4363, 0.1278, 0.6536], ["H", "2a", 0.0254, 0.5934, 0.9711], ["H", "2a", 0.0875, 0.3948, 0.7588], ["H", "2a", 0.0931, 0.8133, 0.6902], ["H", "2a", 0.1021, 0.8589, 0.8964], ["H", "2a", 0.2574, 0.6135, 0.8625], ["H", "2a", 0.2508, 0.4342, 0.1623], ["H", "2a", 0.2646, 0.8602, 0.3365], ["H", "2a", 0.2839, 0.9521, 0.1476], ["H", "2a", 0.3936, 0.6229, 0.3669], ["H", "2a", 0.4653, 0.5495, 0.6263], ["H", "2a", 0.4698, 0.7968, 0.7174], ["O", "2a", 0.0289, 0.6402, 0.3248], ["O", "2a", 0.0713, 0.5405, 0.5687], ["Br", "2a", 0.3915, 0.166, 0.8751]], "relaxed_in": "r²SCAN+rVV10", "starting_structure": "a measured one from the Crystallography Open Database"}, "ground_state": {"method": "r²SCAN+rVV10", "program": "dft", "energy_above_hull_meV_per_atom": 231, "band_gap_eV": 3.24, "magnetic_order": "none"}, "notes_on_the_results": {"notes": ["Spin–orbit coupling doesn't change the gap in r²SCAN on this structure, and so is taken not to change HSE06's."]}, "run_times": {"this_property": ["HSE06 single point with band energies (48 atoms, 16 k-points, bands at 4 k-points): 35 s on 16 vCPUs (AMD EPYC).", "r²SCAN single point, 2 runs (48 atoms): 9 s (24 k-points) and 20 s (90 k-points) on 16 vCPUs (AMD EPYC).", "r²SCAN single point with band energies, 3 runs (48 atoms, 24 k-points): from 11 s (bands at 10 k-points) to 28 s (bands at 75 k-points) on 16 vCPUs (AMD EPYC), summing to 51 s.", "r²SCAN+SOC single point with band energies (48 atoms, 24 k-points, with a search for the band edges over many further k-points): 98 s on 16 vCPUs (AMD EPYC).", "Together these used 57 vCPU-minutes.", "Of these, the runs added for a study of the band edges with spin–orbit coupling (methods run: r²SCAN, r²SCAN+SOC) used 47 vCPU-minutes.", "A calculation may also rest on runs that weren't added for it."]}}